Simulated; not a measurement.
{"formula": "Ti10VSb5", "space_group": "I422", "property": "relaxed structure and formation energy", "method": {"name": "r²SCAN", "program": "dft", "known_error": "On magnetic metals in our tests, it missed measured formation enthalpies by 0.08 eV per atom and volumes by 2% on average. Its competing phases and elements may have used any of our builds. Put on one zero, their energies agreed within 0.13 meV per atom in nine of ten, but about one magnetic run in fifty ended in another state."}, "notes": ["A learned potential took the relaxation's first steps, and DFT finished it. No distortion of lower symmetry was looked for, except any that an order of spins or orbitals brings, so the crystal may be unstable against one.", "The values with spin–orbit coupling rest on a further run, with no atom moved and the spins started along c. All the others leave it out.", "The hull is built from a list of measured and predicted phases of these elements, in the same method. Most of those were relaxed by a learned potential and then loosely by DFT, which in a few left the potential's cell as it was.", "In our tests the cohesive energies of 22 transition metals missed by 0.4 eV per atom on average, and a compound carries its elements' errors in proportion.", "The states at the Fermi level are averaged over about 0.1 eV.", "A label such as Ti1 counts that element's sites, in the structure's order.", "The formation energy is relative to ω-Ti (lower in r²SCAN than its usual form), bcc V and rhombohedral Sb.", "Our list of phases has no other structure of this formula, so none was compared.", "r²SCAN can give a metal moments that are too large, or that the real one lacks, and can choose the wrong order."], "structure": {"cell": {"a": 10.499, "c": 5.284}, "sites": [["Ti", "4c", 0, 0.5, 0], ["Ti", "16k", 0.076, 0.2188, 0.2347], ["V", "2a", 0, 0, 0], ["Sb", "2b", 0, 0, 0.5], ["Sb", "8j", 0.1629, 0.6629, 0.25]], "relaxed_in": "r²SCAN", "before_relaxation": {"source": "a guess, made by putting other elements into another crystal's structure, and relaxing or resizing it with learned potentials", "space_group": "I422", "cell": {"a": 10.499, "c": 5.319}, "sites": [["Ti", "4c", 0, 0.5, 0], ["Ti", "16k", 0.0762, 0.2186, 0.2358], ["V", "2a", 0, 0, 0], ["Sb", "2b", 0, 0, 0.5], ["Sb", "8j", 0.1627, 0.6627, 0.25]]}}, "values": {"formation_energy_eV_per_atom": -0.514, "energy_above_hull_meV_per_atom": 3, "cohesive_energy_eV_per_atom": 4.53, "band_gap_eV": 0.0, "states_at_fermi_level_per_eV_per_atom": 0.8, "unenhanced_sommerfeld_coefficient_mJ_per_K2_per_mol_of_atoms": 1.89, "density_g_per_cm3": 6.49, "volume_Å3_per_atom": 18.2, "magnetic_order": "antiferromagnetic", "kind_of_order_is_decided_in_this_method": true, "net_moment_μB_per_formula_unit": 0.0, "formation_energy_with_spin_orbit_eV_per_atom": -0.512, "band_gap_with_spin_orbit_eV": 0.0, "states_at_fermi_level_with_spin_orbit_per_eV_per_atom": 0.8, "dimensions_of_bonding": 3, "is_polar": false, "nearest_neighbours_Å": {"Ti–Ti": 2.64, "V–Sb": 2.64, "Ti–V": 2.73, "Ti–Sb": 2.76}, "neighbours": {"Ti1": "10 Ti (2 at 2.64, 4 at 3.30 and 4 at 3.36 Å) and 4 Sb at 2.76 Å", "Ti2": "1 V at 2.73 Å, 5 Sb at 2.80 to 3.13 Å and 9 Ti at 2.95 to 3.51 Å", "V": "2 Sb at 2.64 Å and 8 Ti at 2.73 Å", "Sb1": "2 V at 2.64 Å and 8 Ti at 2.81 Å", "Sb2": "10 Ti at 2.76 to 3.13 Å"}, "shortest_distances_of_other_pairs_Å": {"Sb–Sb": 3.7}, "lowest_mixture_of_other_formulas": [{"formula": "Ti2Sb", "space_group": "Cmce", "share_of_atoms": 0.938, "formation_energy_eV_per_atom": -0.551, "structure_is_from": "our own calculations"}, {"formula": "V", "share_of_atoms": 0.062}], "energy_above_that_mixture_meV_per_atom": 3}, "notes_on_the_results": {"notes": ["The relaxed crystal is itself among the listed phases, one built by analogy with a form of Hf₁₀VSb₅."]}, "run_times": {"relaxation_and_ground_state": ["The learned potential PET-OMat, first guess at the structure, which DFT may not use (16 atoms): 14 s on 4 vCPUs (AMD EPYC).", "r²SCAN single point, 4 runs (16 atoms): from 18 s (160 k-points, light settings) to 74 s (160 k-points, spin-polarised, light settings) on 4 vCPUs (AMD EPYC), summing to 3.2 min.", "r²SCAN single point, 7 runs (spin-polarised): from 34 s (16 atoms, 192 k-points, light settings) to 3.9 min (32 atoms, 175 k-points) on 16 vCPUs (AMD EPYC), summing to 10 min.", "r²SCAN relaxation, 5 runs (spin-polarised): from 50 s (16 atoms, 160 k-points, 4 steps) to 3.2 min (32 atoms, 72 k-points, 5 steps) on 16 vCPUs (AMD EPYC), summing to 8.6 min.", "r²SCAN single point with band energies (32 atoms, 175 k-points, bands at 133 k-points, spin-polarised): 6.3 min on 16 vCPUs (AMD EPYC).", "r²SCAN single point with density of states (32 atoms, 32 k-points, 256-point k-mesh for the density of states, spin-polarised): 2.2 min on 16 vCPUs (AMD EPYC).", "r²SCAN+SOC single point with density of states (32 atoms, 32 k-points, 256-point k-mesh for the density of states): 4.6 min on 16 vCPUs (AMD EPYC).", "Together these used 8.7 vCPU-hours."]}}